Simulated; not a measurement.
{"formula": "Ba3Lu4O9", "space_group": "R3", "property": "spin–orbit splittings at the band edges", "method": {"name": "r²SCAN with spin–orbit coupling", "program": "dft", "known_error": "In our tests on 11 semiconductors with no atom heavier than tellurium, r²SCAN's split-off energies were typically 5% under the measured ones (in Carrier and Wei, arXiv:cond-mat/0403409), while its gaps are usually too narrow, and its spin splittings have had only one test against measurement (Sakano et al., arXiv:1205.3005)."}, "notes": ["The bands, and so the gap, were made self-consistent with spin–orbit coupling, with no atom moved.", "r²SCAN puts lutetium's filled 4f level too high, so it may form the valence top here or mix into it, where a real crystal's doesn't.", "The remaining notes are on the crystal's structure and ground state.", "The gap in r²SCAN is typically 20 to 30% too narrow, by our tests."], "values": {"r²SCAN_gap_without_the_coupling_eV": 3.95, "r²SCAN_gap_with_the_coupling_eV": 3.77, "valence_top_at": "Γ", "conduction_bottom_at": "Γ", "valence_spin_splitting_meV": 1, "valence_spin_splitting_coefficient_α_eV_Å": 0.06, "conduction_spin_splitting_meV": 0, "conduction_spin_splitting_coefficient_α_eV_Å": "under 0.05"}, "measured": ["Measured: band gap 5.64 eV (powder, diffuse reflectance)."], "structure": {"cell": {"a": 5.999, "c": 24.866}, "sites": [["Ba", "3a", 0, 0, 0], ["Ba", "3a", 0, 0, 0.1617], ["Ba", "3a", 0, 0, 0.5829], ["Lu", "3a", 0, 0, 0.2987], ["Lu", "3a", 0, 0, 0.4234], ["Lu", "3a", 0, 0, 0.7373], ["Lu", "3a", 0, 0, 0.8623], ["O", "9b", 0.0009, 0.5413, 0.5808], ["O", "9b", 0.0137, 0.4429, 0.0247], ["O", "9b", 0.1133, 0.7645, 0.4684]], "relaxed_in": "r²SCAN", "starting_structure": "a calculated one from the Materials Project"}, "ground_state": {"method": "r²SCAN", "program": "dft", "energy_above_hull_meV_per_atom": 0, "magnetic_order": "none"}, "notes_on_the_results": {"notes": ["Without the coupling, the valence edge at Γ has three levels within 64 meV. With it, the second pair of levels there lies 102 meV lower than the first, and the third 112 meV lower. The closest fit to one threefold level has a split-off energy of 33 meV. That doesn't count as a value, since the fit misses one of the levels by 25 meV.", "Without the coupling, the conduction edge isn't a threefold level that lies clear of the other bands, so it gets no split-off energy.", "Spins at the valence edge: the band's two branches lie within 1 meV of each other. Near Γ they part by 2αk, with a linear coefficient α of 0.06 eV Å along [0 0 1] and next to nothing across it. The spins mix Rashba's pattern with a radial one. Their component along any one axis makes up at most 38% of their squared length, with each direction of k weighted by its splitting squared.", "Spins at the conduction edge: the band's two branches lie within 1 meV of each other. Near Γ they have no splitting that is linear in k, or one with a coefficient under 0.05 eV Å."]}, "run_times": {"this_property": ["r²SCAN+SOC single point with band energies (16 atoms, 49 k-points, with a search for the band edges): 4.1 min on 16 vCPUs (Intel Xeon)."]}}